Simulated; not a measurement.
{"formula": "BiMgO3", "space_group": "R3", "property": "orbital make-up of the electronic states", "method": {"name": "r²SCAN, with Löwdin's projections of the states", "program": "our DFT code", "known_error": "In our tests on 61 crystals, our DFT code and VASP agreed within 0.05 eV on a centre and 1 point on a share nine times in ten, but another choice of orbitals often changes a share by 10 to 60% of itself, and typically moves a centre by 0.1 eV, or by 0.3 for an early metal's d and 0.7 for a metal's p."}, "notes": ["Our DFT code projects the states on free atoms' orbitals, made orthogonal by Löwdin's method, and our own script averages over energy, so counts and shares are approximate.", "A shell's centre is the mean energy of the middle 80% of its filled states, over all its element's atoms, and its marks are the means around their 10% and 90% points. Its count includes its share of the bonds, so a formally empty shell has one too.", "What a shell has below the lowest energy that is counted, as in the 2s bands of N, O and F, is left out, so its count can be short.", "Energies are from the valence-band top, and states are counted down to −12 eV, or −17 for Bi 6s. A shell may have gaps between its marks, so its centre is a mean and needn't be a level. Weight in a distant band can pull a mark far out, and the centre too.", "The shares of the highest filled and the lowest empty state are means over any states that are degenerate with them. Those within 0.3 eV can differ, since a flatter band nearby can outweigh that state.", "The rest of the states lies in shells that aren't named, such as most elements' outer s, or in no orbital, as between the atoms. Most metals' empty p shells aren't projected on, so their neighbours' counts and shares take in part of that weight.", "These states are calculated without spin–orbit coupling, which would split Bi 6p.", "The remaining notes are on the crystal's structure and ground state.", "The gap in r²SCAN is typically 20 to 30% too narrow, by our tests."], "values": {"filled_shells": {"Bi 6s": {"electrons_per_atom": 1.4, "centre_eV": -9.12, "lower_mark_eV": -10.1, "upper_mark_eV": -1.8}, "Bi 6p": {"electrons_per_atom": 1.2, "centre_eV": -4.51, "lower_mark_eV": -5.6, "upper_mark_eV": -2.8}, "O 2p": {"electrons_per_atom": 5.1, "centre_eV": -2.92, "lower_mark_eV": -5.6, "upper_mark_eV": -1.4}}, "shares_within_0.3_eV_of_the_valence_band_top_percent": {"O 2p": 80, "Bi 6s": 17, "Bi 6p": 1, "the rest": 3}, "shares_within_0.3_eV_of_the_conduction_band_bottom_percent": {"O 2p": 58, "Bi 6s": 28, "Bi 6p": 2, "the rest": 12}, "shares_of_the_highest_filled_state_percent": {"O 2p": 80, "Bi 6s": 18, "the rest": 2}, "shares_of_the_lowest_empty_state_percent": {"O 2p": 57, "Bi 6s": 26, "Bi 6p": 3, "the rest": 14}}, "structure": {"cell": {"a": 5.542, "c": 14.216}, "sites": [["Bi", "3a", 0, 0, 0], ["Bi", "3a", 0, 0, 0.2738], ["Mg", "3a", 0, 0, 0.4829], ["Mg", "3a", 0, 0, 0.7745], ["O", "9b", 0.017, 0.313, 0.8731], ["O", "9b", 0.0289, 0.6151, 0.0435]], "relaxed_in": "r²SCAN", "starting_structure": "a calculated one from the Alexandria database"}, "ground_state": {"method": "r²SCAN", "program": "our DFT code", "energy_above_hull_meV_per_atom": 76, "magnetic_order": "none"}, "run_times": {"this_property": ["Our DFT code, r²SCAN single point with density of states (10 atoms, 6×6×6 k-mesh, 12×12×12 k-mesh for the density of states): 21 s on 16 vCPUs (AMD EPYC)."]}}